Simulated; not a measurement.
{"formula": "Hf3Fe2In3", "space_group": "P-62m", "property": "relaxed structure and formation energy", "method": {"name": "r²SCAN", "program": "dft", "known_error": "On magnetic metals in our tests, it missed measured formation enthalpies by 0.08 eV per atom and volumes by 2% on average. Its competing phases and elements may have used any of our builds. Put on one zero, their energies agreed within 0.13 meV per atom in nine of ten, but about one magnetic run in fifty ended in another state."}, "notes": ["A learned potential took the relaxation's first steps, and DFT finished it. No distortion of lower symmetry was looked for, except any that an order of spins or orbitals brings, so the crystal may be unstable against one.", "The values with spin–orbit coupling rest on a further run, with no atom moved and the spins started along c. All the others leave it out.", "The hull is built from a list of measured and predicted phases of these elements, in the same method. Most of those were relaxed by a learned potential and then loosely by DFT, which in a few left the potential's cell as it was.", "In our tests the cohesive energies of 22 transition metals missed by 0.4 eV per atom on average, and a compound carries its elements' errors in proportion.", "The states at the Fermi level are averaged over about 0.1 eV.", "Our list of phases has no other structure of this formula, so none was compared.", "r²SCAN puts the magnetic metals Cr, Fe and Co too low in energy beside many of their compounds, so one that has been made can seem unstable, most of all where that element is among its competing phases. In our tests, the formation energies of CoSb, Co₂P, Zr₂Co, HfCo₂, FeGe, FeSi and Cr₃Si lay about 0.1 to 0.2 eV per atom above measured ones, but those of Pt's alloys with Cr or Fe (CrPt₃, FePt, FePt₃ and Fe₃Pt) lay about as far below.", "r²SCAN can give a metal moments that are too large, or that the real one lacks, and can choose the wrong order."], "values": {"formation_energy_eV_per_atom": -0.172, "energy_above_hull_meV_per_atom": 83, "cohesive_energy_eV_per_atom": 4.62, "band_gap_eV": 0.0, "states_at_fermi_level_per_eV_per_atom": 0.41, "unenhanced_sommerfeld_coefficient_mJ_per_K2_per_mol_of_atoms": 0.97, "density_g_per_cm3": 10.84, "volume_Å3_per_atom": 18.98, "magnetic_order": "ferromagnetic", "kind_of_order_is_decided_in_this_method": true, "net_moment_μB_per_formula_unit": 2.49, "formation_energy_with_spin_orbit_eV_per_atom": -0.177, "band_gap_with_spin_orbit_eV": 0.0, "states_at_fermi_level_with_spin_orbit_per_eV_per_atom": 0.46, "dimensions_of_bonding": 3, "is_polar": false, "nearest_neighbours_Å": {"Hf–Fe": 2.73, "Fe–In": 2.84}, "neighbours": {"Hf": "4 Fe at 2.73 Å, 6 In (2 at 2.98 and 4 at 3.14 Å) and 2 Hf at 3.32 Å", "Fe": "6 Hf at 2.73 Å and 3 In at 2.84 Å", "In": "2 Fe at 2.84 Å, 4 In (2 at 2.97 and 2 at 3.32 Å) and 6 Hf (2 at 2.98 and 4 at 3.14 Å)"}, "shortest_distances_of_other_pairs_Å": {"Fe–Fe": 3.32}, "lowest_mixture_of_other_formulas": [{"formula": "HfFe2", "space_group": "Fd-3m", "share_of_atoms": 0.375, "formation_energy_eV_per_atom": -0.256, "structure_is_from": "the Materials Project"}, {"formula": "HfIn", "space_group": "P4/mmm", "share_of_atoms": 0.333, "formation_energy_eV_per_atom": -0.257, "structure_is_by_analogy": true}, {"formula": "Hf2In5", "space_group": "P4/mbm", "share_of_atoms": 0.292, "formation_energy_eV_per_atom": -0.251, "structure_is_from": "the Materials Project"}], "energy_above_that_mixture_meV_per_atom": 83}, "structure": {"cell": {"a": 7.265, "c": 3.322}, "sites": [["Hf", "3f", 0.4231, 0, 0], ["Fe", "2d", "1/3", "2/3", 0.5], ["In", "3g", 0.7641, 0, 0.5]], "relaxed_in": "r²SCAN", "before_relaxation": {"source": "a calculated one from the Alexandria database", "space_group": "P-62m", "cell": {"a": 7.3, "c": 3.246}, "sites": [["Hf", "3f", 0.4256, 0, 0], ["Fe", "2d", "1/3", "2/3", 0.5], ["In", "3g", 0.7647, 0, 0.5]]}}, "notes_on_the_results": {"notes": ["The formation energy is relative to hcp Hf, ferromagnetic bcc Fe and tetragonal In."]}, "run_times": {"relaxation_and_ground_state": ["The learned potential PET-OMat, first guess at the structure, which DFT may not use (8 atoms): 9 s on 4 vCPUs (Intel Xeon).", "r²SCAN single point, 9 runs: from 16 s (8 atoms, 432 k-points, light settings) to 98 s (16 atoms, 162 k-points, spin-polarised, light settings) on 4 vCPUs (Intel Xeon), summing to 7.0 min.", "r²SCAN single point, 11 runs (spin-polarised): from 11 s (16 atoms, 6×6×6 k-mesh, light settings) to 2.2 min (16 atoms, 360 k-points) on 16 vCPUs, summing to 8.3 min.", "r²SCAN relaxation, 5 runs (spin-polarised): from 16 s (8 atoms, 300 k-points, 6 steps) to 63 s (16 atoms, 165 k-points, 5 steps) on 16 vCPUs, summing to 2.9 min.", "r²SCAN single point, 3 runs (8 atoms, spin-polarised, light settings): from 60 s (297 k-points) to 1.9 min (396 k-points) on 4 vCPUs (Intel Xeon), summing to 4.1 min.", "r²SCAN single point with band energies (8 atoms, 720 k-points, bands at 144 k-points, spin-polarised): 18 s on 16 vCPUs (AMD EPYC).", "r²SCAN single point with density of states (8 atoms, 144 k-points, 1,152-point k-mesh for the density of states, spin-polarised): 74 s on 4 vCPUs (Intel Xeon).", "r²SCAN+SOC single point with density of states (8 atoms, 144 k-points, 1,152-point k-mesh for the density of states): 27 s on 16 vCPUs (AMD EPYC).", "Together these used 4.0 vCPU-hours."]}}